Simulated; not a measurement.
{"formula": "CaLaAsS", "space_group": "R3m", "property": "refractive index and optical absorption", "method": {"name": "r²SCAN+rVV10 by independent particles, moved to HSE06's gap, without excitons, local fields, phonons or spin–orbit coupling", "program": "dft", "known_error": "In our tests on 54 crystals with direct gaps over 1.2 eV, it missed the refractive index measured below the gap by 3% on average, while Abbe numbers were about a quarter too high, and absorption near the edge was often only half the measured."}, "notes": ["r²SCAN+rVV10 misplaces the f levels of La, so the transitions from or to them are unreliable.", "The onsets share the error of HSE06's gap. In our tests on 150 semiconductors to which it gave 1 to 4 eV, HSE06 missed the measured gap by 0.3 eV on average, and was up to about 1 eV too narrow in ionic ones.", "Coordinates of k are in the reciprocal axes of the conventional cell."], "caution": "Some of these results are doubtful; see the notes after them.", "structure": {"cell": {"a": 4.251, "c": 20.374}, "sites": [["Ca", "3a", 0, 0, 0], ["La", "3a", 0, 0, 0.4983], ["As", "3a", 0, 0, 0.7497], ["S", "3a", 0, 0, 0.2511]], "relaxed_in": "r²SCAN+rVV10", "starting_structure": "a calculated one from the Alexandria database"}, "values": {"refractive_index_at_long_wavelengths": 2.83, "electronic_permittivity": 8.0, "refractive_index_at_589_nm": 3.32, "refractive_index_at_589_nm_by_polarisation": {"across c": 3.29, "along c": 3.38}, "birefringence_at_long_wavelengths": 0.098, "birefringence_at_589_nm": 0.089, "abbe_number": null, "onset_of_direct_absorption_at_1_per_μm_eV": 1.63, "onset_above_band_gap_eV": 0.47, "onset_of_direct_absorption_at_10_per_μm_eV": 1.95, "direct_absorption_at_589_nm_per_μm": 15, "efficiency_of_an_ideal_solar_cell_0.5_μm_thick_by_direct_absorption_percent": 19.2}, "ground_state": {"method": "r²SCAN+rVV10", "program": "dft", "energy_above_hull_meV_per_atom": 94, "magnetic_order": "none"}, "notes_on_the_results": {"notes": ["Every transition is moved up by 0.36 eV, which makes the least direct gap 1.63 eV, as in HSE06. The band gap in HSE06 is 1.17 eV, and without phonons nothing is absorbed between the two.", "The transition across r²SCAN+rVV10's least direct gap, at the zone-boundary point k = (0, 0.5, 1), is weak: its Kane energy 2|p|²/m is 1.00 eV, as a mean over polarisations (1.5 across c and 0.00 along c). The first transition at that point whose mean Kane energy is 1 eV or more lies 0.28 eV higher.", "Some polarisation reaches 1 per μm at 1.63 eV, and at 1.83 eV all of them do, a spread of 0.20 eV. By axis, it is first reached at 1.63 eV across c and 1.83 eV along c.", "Up to 9 eV, the mean ε₂, smoothed by 0.1 eV, has peaks of 7.2 at 3.0 eV, 7.8 at 4.2 eV, 9.0 at 5.8 eV and 7.5 at 7.2 eV.", "Light of 589 nm lies above the direct gap, so the index there is the real part of a complex one, which we haven't tested and which can change fast with the wavelength. The mean index doesn't rise from 656 nm to 486, where it is 3.44 and 3.13, so it has no Abbe number.", "Sunlight (AM1.5G) offers 41.6 mA/cm² above the band gap of 1.17 eV, of which a film 500 nm thick on a mirror, with no reflection at its front, absorbs 24.3 by direct transitions. With only the radiative loss of a perfect absorber with that gap, a film's efficiency would be 19.2%. With so indirect a gap a real film also absorbs with a phonon's help, as silicon does, and could be far more efficient.", "Spin–orbit coupling, which is left out, narrows the band gap by 0.07 eV, and may move the onsets by as much.", "The remaining notes are on the crystal's structure and ground state.", "At its size, the gap in r²SCAN+rVV10 is typically 20 to 40% too narrow, by our tests, and can be under half the real one."]}, "run_times": {"this_property": ["HSE06 single point with band energies (4 atoms, 196 k-points, bands at 2 k-points): 20 s on 16 vCPUs (AMD EPYC).", "r²SCAN+rVV10 single point with independent-particle optics (4 atoms, 320 k-points, 58 bands, k·p interpolation between the k-points): 30 s on 4 vCPUs (AMD EPYC).", "r²SCAN+rVV10 single point with independent-particle optics (4 atoms, 320 k-points, 1 k-point for the optics, 24 empty bands): 20 s on 4 vCPUs (AMD EPYC).", "Together these used 8.7 vCPU-minutes."]}}